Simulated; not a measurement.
{"formula": "Rh2FeGa", "space_group": "P4/mmm", "property": "relaxed structure and formation energy", "method": {"name": "r²SCAN", "program": "dft", "known_error": "On magnetic metals in our tests, it missed measured formation enthalpies by 0.08 eV per atom and volumes by 2% on average. Its competing phases and elements may have used any of our builds. Put on one zero, their energies agreed within 0.13 meV per atom in nine of ten, but about one magnetic run in fifty ended in another state."}, "notes": ["A learned potential took the relaxation's first steps, and DFT finished it. No distortion of lower symmetry was looked for, except any that an order of spins or orbitals brings, so the crystal may be unstable against one.", "The hull is built from a list of measured and predicted phases of these elements, in the same method. Most of those were relaxed by a learned potential and then loosely by DFT, which in a few left the potential's cell as it was.", "In our tests the cohesive energies of 22 transition metals missed by 0.4 eV per atom on average, and a compound carries its elements' errors in proportion.", "The states at the Fermi level are averaged over about 0.1 eV.", "r²SCAN puts the magnetic metals Cr, Fe and Co too low in energy beside many of their compounds, so one that has been made can seem unstable, most of all where that element is among its competing phases. In our tests, the formation energies of CoSb, Co₂P, Zr₂Co, HfCo₂, FeGe, FeSi and Cr₃Si lay about 0.1 to 0.2 eV per atom above measured ones, but those of Pt's alloys with Cr or Fe (CrPt₃, FePt, FePt₃ and Fe₃Pt) lay about as far below.", "r²SCAN can give a metal moments that are too large, or that the real one lacks, and can choose the wrong order."], "values": {"formation_energy_eV_per_atom": -0.528, "energy_above_hull_meV_per_atom": 21, "cohesive_energy_eV_per_atom": 5.12, "band_gap_eV": 0.0, "states_at_fermi_level_per_eV_per_atom": 0.31, "unenhanced_sommerfeld_coefficient_mJ_per_K2_per_mol_of_atoms": 0.72, "density_g_per_cm3": 10.3, "volume_Å3_per_atom": 13.35, "magnetic_order": "antiferromagnetic", "kind_of_order_is_decided_in_this_method": true, "net_moment_μB_per_formula_unit": 0.0, "dimensions_of_bonding": 3, "is_polar": false, "nearest_neighbours_Å": {"Rh–Fe": 2.59, "Rh–Ga": 2.59}, "neighbours": {"Rh": "4 Fe at 2.59 Å, 4 Ga at 2.59 Å and 6 Rh at 2.99 Å", "Fe": "8 Rh at 2.59 Å, 2 Fe at 2.99 Å and 4 Ga at 2.99 Å", "Ga": "8 Rh at 2.59 Å, 2 Ga at 2.99 Å and 4 Fe at 2.99 Å"}, "lowest_mixture_of_other_formulas": [{"formula": "FeRh3Ga2", "space_group": "P-3m1", "share_of_atoms": 0.6, "formation_energy_eV_per_atom": -0.61, "structure_is_by_analogy": true}, {"formula": "Fe3Rh4Ga", "space_group": "P4/mmm", "share_of_atoms": 0.4, "formation_energy_eV_per_atom": -0.391, "structure_is_from": "Alexandria"}], "energy_above_that_mixture_meV_per_atom": -6}, "structure": {"cell": {"a": 4.228, "c": 2.988}, "sites": [["Rh", "2e", 0, 0.5, 0.5], ["Fe", "1a", 0, 0, 0], ["Ga", "1c", 0.5, 0.5, 0]], "relaxed_in": "r²SCAN", "before_relaxation": {"source": "a calculated one from the Open Quantum Materials Database", "space_group": "P4/mmm", "cell": {"a": 4.262, "c": 3.025}, "sites": [["Rh", "2e", 0, 0.5, 0.5], ["Fe", "1a", 0, 0, 0], ["Ga", "1c", 0.5, 0.5, 0]]}}, "notes_on_the_results": {"notes": ["The formation energy is relative to fcc Rh, ferromagnetic bcc Fe and α-Ga.", "The crystal lies 21 meV per atom above another structure of this formula, one from the Materials Project in space group Fm-3m. That structure has a formation energy of −0.548 eV per atom and 13.4 Å³ per atom, and is listed with 4 atoms in its primitive cell. On its own mesh of k-points, that structure's gap is zero in r²SCAN."]}, "run_times": {"relaxation_and_ground_state": ["The learned potential PET-OMat, first guess at the structure, which DFT may not use (4 atoms): 9 s on 4 vCPUs (Intel Xeon).", "r²SCAN single point, 15 runs: from 7 s (4 atoms, 160 k-points, spin-polarised) to 27 s (16 atoms, 200 k-points, spin-polarised, light settings) on 4 vCPUs (AMD EPYC), summing to 3.6 min.", "r²SCAN single point (16 atoms, 256 k-points, spin-polarised, light settings): 15 s on 16 vCPUs (AMD EPYC).", "r²SCAN relaxation (4 atoms, 686 k-points, spin-polarised, 4 steps): 16 s on 4 vCPUs (AMD EPYC).", "r²SCAN relaxation, 2 runs (spin-polarised): 11 s (8 atoms, 392 k-points, 4 steps) and 20 s (4 atoms, 3,872 k-points, 6 steps) on 16 vCPUs (AMD EPYC).", "r²SCAN single point with band energies (8 atoms, 810 k-points, bands at 207 k-points, spin-polarised): 10 s on 16 vCPUs (AMD EPYC).", "Together these used 31 vCPU-minutes."]}}